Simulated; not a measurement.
{"formula": "LiMgHgBi", "space_group": "F-43m", "property": "band gap under pressure", "method": {"name": "r²SCAN, from cells of slightly less and more volume with the shape and atoms relaxed, at 0 K", "program": "dft", "known_error": "In our tests of r²SCAN on nine mostly stiff crystals without moments, the gap's dE/d ln V was on average 1.0 eV from the measured one and its dE/dP 7 meV per GPa, though a soft crystal's error per GPa can be many times that."}, "notes": ["The remaining notes are on the crystal's structure and ground state.", "Without spin–orbit coupling, the gap in r²SCAN of a compound of Pb, Bi or Po can be far wider than the real one, as it is in PbTe and Bi₂Te₃.", "With spin–orbit coupling a gap in r²SCAN is usually too narrow, so it needn't be nearer the real one than the gap without."], "caution": "Some of these results are doubtful; see the notes after them.", "structure": {"cell": {"a": 7.153}, "sites": [["Li", "4a", 0, 0, 0], ["Mg", "4b", 0.5, 0.5, 0.5], ["Hg", "4c", 0.25, 0.25, 0.25], ["Bi", "4d", 0.75, 0.75, 0.75]], "relaxed_in": "r²SCAN", "starting_structure": "a calculated one from the Alexandria database"}, "values": {"gap_slope_with_pressure_meV_per_GPa": -32.2, "gap_slope_with_log_volume_eV": 1.29, "least_direct_gap_slope_with_log_volume_eV": 1.29, "hydrostatic_bulk_modulus_GPa": 40.1}, "ground_state": {"method": "r²SCAN", "program": "dft", "energy_above_hull_meV_per_atom": 70, "band_gap_eV": 0.23, "band_gap_with_spin_orbit_eV": 0.0, "magnetic_order": "none"}, "notes_on_the_results": {"notes": ["With 1% less and more volume (steps of 0.01 in ln V), and the shape and atoms relaxed, the pressure changes by +0.41 and −0.39 GPa, which is a bulk modulus of 40.1 GPa.", "The r²SCAN gap changes by −13 meV when squeezed and by +13 meV when stretched, so dE/d ln V is 1.29 eV and dE/dP is −32.2 meV per GPa.", "The gap stays direct, so the least direct gap has nearly the same slope.", "Spin–orbit coupling closes the gap in r²SCAN, so these values, which leave it out, may be far off."]}, "run_times": {"this_property": ["r²SCAN relaxation in a fixed cell, 3 runs (4 atoms, 432 k-points, 1 step): 8 s each on 4 vCPUs (Intel Xeon), summing to 24 s.", "r²SCAN single point with band energies, 3 runs (4 atoms, 6×6×6 k-mesh, bands at 73 k-points): 10 to 11 s each on 4 vCPUs (Intel Xeon), summing to 31 s.", "Together these used 3.7 vCPU-minutes."]}}